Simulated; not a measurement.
{"step": "H2O* + Cl* → HCl* + OH*", "face": "θ-CuAl₂(101)", "about": "Part of a network of reactions for the thermal atomic layer deposition of CuAl2 on itself. The slab was cut from the crystal at rev-vdW-DF2's lattice (a = 6.044, c = 4.870 Å), and is 6.3 Å thick, with its lowest 42% of atoms held and Al and Cu outermost. In rev-vdW-DF2 its surface energy is 20% above that of the lowest face that was tried, (001), at chemical potentials midway between those of the film's equilibria with its two neighbouring solids. In rev-vdW-DF2's tests of this slab with Cl, CO and an adatom, a finer k-mesh than the energies' moved an energy of adsorption by up to 0.03 eV (2.5%), a wider cell (where the site was the same) by 0.01 eV (1.1%), and more held layers by 0.11 eV (10.4%), where the percentages are of those energies' mean size. By rev-vdW-DF2's static energies this ending would take up more Al even at the film's Al-poor limit, so a lone fragment here binds to a face that would probably be partly covered. The film is taken to be this form of the crystal, though it may grow in another, or be amorphous.", "method": "Plane-wave PAW DFT in our DFT code. rev-vdW-DF2 made the structures and vibrations, from starts that learned potentials proposed, and r²SCAN+rVV10, optB88-vdW and RPBE are single points on those structures. optB88-vdW is close kin to rev-vdW-DF2, so their agreement shows little, and RPBE has no dispersion, so it binds large fragments too weakly. A star marks what is adsorbed. Each fragment is alone in its cell on a clean face, where a film that grows is crowded and rough. Energies are electronic, with no zero-point energy unless they say so. The slab is Al48Cu24, with its lowest 30 atoms held, in a cell of 1.41 nm² by 22.5 Å, with a dipole correction. Its k-mesh is 2×2 shifted for structures and 3×3 shifted for energies, which are extrapolated from a Gaussian smearing of 0.2 eV. Each energy had a search for lower electronic states. rev-vdW-DF2's also tested for a magnet, and the other methods have spin only where it found one. Wavenumbers are with the slab held still, so by the reduced mass the stretch of a bond to one of its atoms is too low, by up to about half where that atom is much the lighter. Reactants and products are each at their lowest found, and apart, from runs that aren't among those timed here. Atoms count as bonded within 1.22 times the sum of their covalent radii plus 0.1 Å, and hollows of different stacking aren't told apart.", "search": "The learned potential PET-MAD began 18 scans and 40 guesses with the bonds half made, and refined the lowest, which it also tried at 24 other places. Another learned potential climbed from 32 copies of the lowest tops. DFT tried 4 of the lowest paths, and a lower one may exist. Moves between sites and conformers are taken to be faster than the step. One calculator jumped between all these structures, which is the likely cause of any warning on its trajectory's energy.", "known_errors": ["Against 15 barriers of small molecules on Ru, Rh, Ir and NiAl, derived from measurements (three are those of functionals that match molecular beams, one of them RPBE), the mean absolute error was 0.41 eV (46% of the mean size) in rev-vdW-DF2, 0.50 (55%) in r²SCAN+rVV10, 0.35 (39%) in optB88-vdW and 0.16 (18%) in RPBE. On average rev-vdW-DF2 put the 7 from the gas 0.56 eV (77%) too low, the 5 splittings on the surface 0.29 eV (31%) too low and the 3 recombinations 0.28 eV (22%) too high. In rev-vdW-DF2, 29 differences between them of over 0.2 eV (0.87 on average) were 58% off, and 86% had the right sign. So rev-vdW-DF2 missed our pass mark (0.2 eV and 25%, with differences under 50% off and 85% right in sign). RPBE met it. Trends between faces are barely tested. No measured case had a halogen, a precursor or a large ligand, or was on Mo or a silicide.", "A random 162 steps were searched again on PET-MAD alone, about three times as hard and from another seed. In rev-vdW-DF2 its top was over 0.1 eV lower (about 14% of a typical barrier) in 24, and that much higher in 11. Only 10 of the lower ones were converged saddles that lead to the products, and those were at most 0.5 eV lower.", "As a test of the program alone, VASP made r²SCAN+rVV10 single points on the same structures for 1099 steps of smaller fragments without spin. Its barriers differed from our DFT code's by a mean 0.004 eV (0.6% of their mean size), and by at most 0.03."], "outcome": "The top is a saddle that was converged on DFT's forces, with a negative curvature along its mode. DFT relaxations from its two sides gave the structures before and after it. Those could stop at 0.05 eV/Å, so either may be a shelf and no true minimum.", "top_above_the_reactants_eV": {"rev-vdW-DF2": 0.6, "r²SCAN+rVV10": 0.74, "optB88-vdW": 0.55, "RPBE": 0.6, "range": "0.19 eV, 31% of their mean size (0.19 eV without RPBE)"}, "reaction_energy_eV": {"rev-vdW-DF2": 0.65, "r²SCAN+rVV10": 0.77, "optB88-vdW": 0.6, "RPBE": 0.62, "range": "0.17 eV, 26% of their mean size (0.17 eV without RPBE)", "signs": "agree"}, "rates": {"about": "By transition-state theory, at kT/h over the highest in free energy of the top and the two sides, with no tunnelling, diffusion or count of equivalent paths. Where two fragments meet, a constant is per site, and is to be multiplied by both coverages. The adsorbate's atoms vibrate harmonically on a rigid slab, with imaginary modes and those under 50 cm⁻¹ raised to that, which understates the entropy of what is loosely bound.", "°C": [200, 300, 400], "forward": {"rev-vdW-DF2_zero_point_change_to_the_top_eV": -0.09, "rev-vdW-DF2_prefactor_over_the_top_at_300_°C_per_s": "3.9e+12", "log10_rate_constant_per_s": {"rev-vdW-DF2": [7.1, 8.1, 8.8], "r²SCAN+rVV10": [5.7, 6.9, 7.8], "optB88-vdW": [7.7, 8.6, 9.2], "RPBE": [7.1, 8.1, 8.8], "range": [2.0, 1.7, 1.4], "range_without_RPBE": [2.0, 1.7, 1.4]}}, "backward": {"rev-vdW-DF2_zero_point_change_to_the_top_eV": 0.03, "rev-vdW-DF2_prefactor_over_the_top_at_300_°C_per_s": "7.4e+11", "log10_rate_constant_per_s": {"rev-vdW-DF2": [12.2, 12.1, 12.0], "r²SCAN+rVV10": [12.0, 11.9, 11.9], "optB88-vdW": [12.2, 12.1, 12.0], "RPBE": [11.8, 11.8, 11.8], "range": [0.4, 0.3, 0.2], "range_without_RPBE": [0.2, 0.2, 0.1]}}}, "in_rev-vdW-DF2": {"apart": {"H2O*": "O to 1 Al", "Cl*": "Cl to 1 Al and 1 Cu", "HCl*": "no bond to the slab", "OH*": "O to 1 Al and 1 Cu"}, "along_the_path": {"before": {"eV_against_the_top_on_the_structures_mesh": -0.47, "parting_O1–H2_Å": 1.02, "forming_H2–Cl4_Å": 1.92, "bonded": "O to 1 Al; Cl to 1 Al"}, "top": {"eV_against_the_top_on_the_structures_mesh": 0.0, "parting_O1–H2_Å": 1.56, "forming_H2–Cl4_Å": 1.36, "bonded": "O to 1 Al"}, "after": {"eV_against_the_top_on_the_structures_mesh": -0.01, "parting_O1–H2_Å": 1.72, "forming_H2–Cl4_Å": 1.33, "bonded": "O to 1 Al"}}, "at_the_top": {"bonds_to_the_slab_Å": {"O1–Al(s)": [1.8]}, "own_bonds_Å": {"O1–H3": 0.97, "H2–Cl4": 1.36}, "bader_charge_e": -0.87, "bader_charges_e": {"O1": -1.36, "H2": 0.41, "H3": 0.57, "Cl4": -0.48}, "work_function_eV": {"clean": 4.6, "with_it": 4.64}, "largest_move_of_a_slab_atom_Å": 0.19, "wavenumbers_cm-1": "25i 28 61 70 231 371 479 652 667 920 1921 3659", "structure_Å": "O1 0.00 0.00 1.44; H2 1.40 0.05 2.12; H3 -0.66 -0.27 2.10; Cl4 2.69 0.05 2.56; Al(s) -0.56 0.83 -0.06"}}, "notes": ["In rev-vdW-DF2, optB88-vdW the top lies below the reactants or the products, so the barrier is only the rise to the higher of those."], "run_times": ["a search for a fragment's poses with the learned potential PET-MAD (75 atoms): 125 s on 16 vCPUs (AMD EPYC).", "a search for a step's saddles with the learned potential PET-MAD (76 atoms): 762 s on 16 vCPUs (AMD EPYC).", "rev-vdW-DF2 search for a saddle and its ends in our DFT code, with the learned potential PET-MAD choosing the steps, 2 runs (76 atoms): 372 to 1,058 s each on 16 vCPUs (Intel Xeon).", "rev-vdW-DF2 relaxation of a slab in our DFT code (72 atoms): 53 s on 16 vCPUs (Intel Xeon).", "rev-vdW-DF2 single point on a slab in our DFT code, with a search for lower electronic states, 3 runs (72 to 76 atoms): 18 to 283 s each on 16 vCPUs (AMD EPYC, Intel Xeon).", "r²SCAN+rVV10 single point on a slab in our DFT code, with a search for lower electronic states, 2 runs (72 to 76 atoms): 152 to 156 s each on 16 vCPUs (AMD EPYC, Intel Xeon).", "optB88-vdW single point on a slab in our DFT code, with a search for lower electronic states, 2 runs (72 to 76 atoms): 28 to 83 s each on 16 vCPUs (AMD EPYC, Intel Xeon).", "RPBE single point on a slab in our DFT code, with a search for lower electronic states, 2 runs (72 to 76 atoms): 21 to 24 s each on 16 vCPUs (AMD EPYC).", "searches for saddles and their ends with a learned potential, and not DFT (76 atoms): 32 s on one shared H100.", "rev-vdW-DF2 force constants of an adsorbate by finite differences in our DFT code (76 atoms): 736 s on 16 vCPUs (Intel Xeon)."]}